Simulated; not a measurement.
{"material": "amorphous SiO₂/largely crystalline HfO₂ with an oxide layer of 50% Hg and 50% Sn", "family": "dipole layers between amorphous silica and largely crystalline hafnia", "design": {"dopant": "Hg", "codopant": "Sn", "share": 50}, "added_cations_1e14_per_cm2": {"Hg": 3.63, "Sn": 3.63}, "method": "Learned potentials made this structure. NEP89 quenched the two films, and PET-MAD relaxed them, and then, with every mass set to 25 u, melted the middle of the stack at 5000 K, held it at 3200 K for 4.5 ps, cooled it to 1400 K in 9 ps and then to 100 K, and relaxed it. r²SCAN at 500 eV (PAW, Γ point, dipole correction) then relaxed it for up to 12 steps, towards 0.12 eV/Å. Atoms tagged 0 stayed where the potentials put them, and those tagged 2 moved as one body. The undoped stacks' and crystalline oxides' values were calculated beforehand in the DFT code, with the same PAW files. A threshold shift is the vacuum step of a blank, which is the same stack with a layer of HfO₂, less this stack's.", "check_against_measurements": "This method missed its check: for six elements, differences between mean shifts were 0.32 V off, where 0.25 was allowed and predicting no change gives 0.44. That supports a large change's direction, and not its size. The other quantities are unchecked. No measured shift was compared for Hg. No measured shift was compared for Sn.", "limits": "There is no silicon channel, gate metal or fixed charge, and the layer was put at the interface by hand. The potentials have no explicit long-range electrostatics. PET-MAD's energies favour large dipoles more than r²SCAN's do, so it probably exaggerates differences between layers. The slab's free faces can set its gap. The melt's height is fixed by an assumed volume for each oxide, which the added thickness mostly repeats.", "note": "This is one small glass. Its step scatters from glass to glass by 0.6 to 1.2 V, depending on the layer, so only the mean of many is a prediction. A state's shares are as the DFT code divides it among the atoms, and another division would give other shares.", "zero_of_the_shifts": "The blank only adds HfO₂ to HfO₂, which should shift nothing, yet its vacuum step lies 0.26 ± 0.05 V from that of the stack with no layer, for an unknown cause. So the zero of these shifts is unsure by about that much, and those from the blank were mostly more negative than the measured ones.", "threshold_shift_of_all_cells_V": {"mean": -0.387, "standard_error": 0.074, "cells": 104, "mean_from_the_stack_with_no_layer": -0.126}, "left_out_of_the_mean_because": "the gap was under 0.2 eV", "r2SCAN": {"vacuum_step_hafnia_less_silica_eV": -0.795, "slab_gap_eV": 0.024, "highest_filled_state_shares": {"O": 0.91, "Si": 0.01, "Hf": 0.02, "Hg": 0.05, "Sn": 0.0}, "lowest_empty_state_shares": {"O": 0.73, "Si": 0.01, "Hf": 0.02, "Hg": 0.25, "Sn": 0.0}, "threshold_shift_V": -0.667, "largest_force_left_eV_per_angstrom": 0.101, "dopants": {"Hg": {"effective_coordination_number": 3.82, "oxygen_bond_angstrom": 2.29, "share_of_its_oxygens_on_Si": 0.81, "share_of_its_oxygens_on_Hf": 0.19}, "Sn": {"effective_coordination_number": 5.39, "oxygen_bond_angstrom": 2.05, "share_of_its_oxygens_on_Si": 0.05, "share_of_its_oxygens_on_Hf": 0.95}}, "Si_O_Si_bridges": 43, "oxygens_on_one_Si": 10, "O_O_bonds": 0}, "structure_from_the_learned_potentials": {"cell_angstrom": [10.5, 10.5, 29.0], "elements": "O Si O O O O O O O O O O O Si Si Si O O Si Si O O O O Si Si O Si Si O Si O Si O O O O Si O Si Si O O O Si O O O O O Si O O O O O O O Si O Si O Si O O Si Si Si Si O O O Hf O O Hf Hf O O O O O O O O O O O O Hf O O O Hf O Hf O O O O O O Hf O Hf O O Hf Hf Hf O O Hf O O O Hf Hf O O O O Hf O Hf Hf O Hf O Hf O Hf O O Hf Hf O O O Hf O O O Hf Hg Hg O O Sn Sn Hg Hg O O O O O Sn O O Sn O O O", "tags": "01100111000100001100110111110001100100111000001010010110000111100011001111121122222111212221111211212221112211212222112211212122112221122211121211111111111111111111", "positions_angstrom": [[9.02, 7.674, 6.018], [8.158, 8.122, 12.29], [3.347, 7.463, 10.583], [6.569, 7.898, 8.628], [5.704, 0.952, 7.67], [0.433, 7.858, 16.35], [7.228, 7.131, 13.173], [2.571, 1.435, 10.051], [7.184, 9.766, 6.081], [5.627, 4.313, 5.452], [6.888, 3.154, 7.337], [9.61, 3.042, 12.332], [9.786, 10.264, 5.978], [10.114, 6.482, 6.357], [3.222, 9.884, 6.299], [6.782, 3.162, 5.709], [9.702, 7.95, 12.713], [1.75, 7.375, 13.113], [4.653, 4.762, 6.718], [9.652, 3.538, 5.993], [5.642, 6.309, 10.35], [0.767, 7.307, 10.6], [3.261, 10.345, 7.851], [5.72, 2.533, 9.681], [5.794, 6.918, 14.041], [2.036, 7.824, 9.74], [1.844, 9.442, 9.657], [0.491, 7.058, 12.209], [9.175, 4.836, 8.615], [6.327, 1.685, 5.218], [5.993, 0.391, 6.146], [7.124, 10.208, 9.957], [1.696, 7.175, 17.099], [0.166, 2.249, 5.852], [3.303, 5.57, 6.294], [0.079, 5.485, 12.299], [5.41, 5.811, 7.684], [2.508, 6.942, 6.711], [6.692, 3.658, 11.641], [5.584, 2.583, 11.268], [7.71, 8.827, 9.324], [2.224, 7.022, 8.303], [3.272, 8.268, 6.218], [9.987, 6.098, 7.949], [8.67, 9.215, 6.509], [1.891, 0.118, 5.677], [8.202, 7.953, 10.629], [4.352, 3.371, 7.555], [5.336, 8.91, 11.32], [10.084, 5.055, 5.546], [0.534, 0.724, 6.381], [9.814, 4.364, 10.017], [1.067, 7.062, 5.999], [2.409, 1.535, 12.882], [5.425, 8.172, 15.002], [8.748, 9.251, 8.131], [8.274, 3.358, 5.137], [9.363, 3.619, 7.576], [5.638, 2.512, 8.143], [4.063, 3.019, 11.588], [6.411, 10.117, 11.432], [5.801, 1.051, 11.836], [10.492, 4.097, 11.476], [4.597, 10.316, 5.578], [0.81, 0.624, 8.01], [6.348, 6.304, 8.884], [2.6, 2.335, 11.47], [4.781, 7.36, 11.27], [2.168, 0.381, 8.9], [7.698, 5.417, 8.879], [7.559, 9.645, 12.499], [1.477, 3.469, 11.251], [9.026, 6.271, 19.92], [8.893, 7.858, 18.694], [7.019, 8.852, 20.248], [2.011, 0.824, 23.43], [2.186, 9.626, 19.573], [0.036, 4.372, 15.795], [3.76, 7.222, 23.862], [3.76, 10.03, 23.803], [7.259, 10.031, 23.81], [7.262, 1.973, 23.861], [3.761, 4.78, 23.808], [5.028, 0.789, 17.769], [6.7, 4.419, 17.549], [4.258, 5.957, 19.291], [9.001, 4.827, 21.854], [5.301, 1.86, 15.164], [9.009, 7.548, 22.047], [9.01, 0.826, 23.433], [5.509, 10.075, 21.849], [4.493, 3.501, 17.688], [2.597, 6.378, 16.0], [5.652, 10.466, 19.566], [0.343, 9.048, 20.249], [2.011, 6.074, 23.435], [9.258, 2.558, 17.49], [1.803, 2.111, 15.969], [9.0, 10.075, 21.848], [7.495, 0.829, 19.484], [7.258, 4.782, 23.816], [5.51, 4.826, 21.853], [5.512, 0.825, 23.434], [3.708, 3.52, 20.141], [5.604, 4.404, 19.318], [8.406, 6.46, 16.278], [3.76, 1.97, 23.86], [0.261, 3.411, 22.335], [0.234, 1.191, 17.131], [1.719, 4.816, 19.721], [2.008, 4.822, 21.852], [3.647, 10.253, 15.156], [3.762, 8.66, 22.332], [2.011, 2.296, 22.043], [5.511, 7.547, 22.049], [2.008, 10.071, 21.847], [1.902, 4.39, 16.328], [8.98, 2.694, 19.476], [0.258, 10.03, 23.8], [0.261, 7.222, 23.86], [2.319, 8.258, 18.138], [7.174, 3.382, 20.236], [0.261, 8.659, 22.33], [1.348, 5.782, 17.946], [7.261, 3.416, 22.337], [9.044, 9.898, 19.564], [7.262, 7.224, 23.863], [3.761, 3.411, 22.334], [9.748, 9.999, 17.675], [5.534, 3.805, 15.913], [0.262, 1.971, 23.859], [9.009, 6.077, 23.438], [5.513, 2.298, 22.048], [6.884, 6.084, 19.809], [9.004, 8.27, 16.69], [5.512, 6.076, 23.438], [9.011, 2.299, 22.046], [0.259, 4.781, 23.806], [3.763, 0.715, 20.006], [5.576, 9.803, 16.255], [1.96, 0.572, 18.181], [2.01, 7.545, 22.045], [10.255, 0.472, 15.338], [7.26, 8.665, 22.334], [2.631, 8.748, 14.24], [7.424, 3.631, 13.463], [5.546, 8.868, 18.103], [7.482, 9.552, 16.152], [8.726, 4.553, 16.709], [3.329, 1.749, 14.72], [10.106, 1.743, 13.842], [10.177, 0.217, 11.189], [4.711, 6.85, 12.793], [5.787, 5.506, 14.816], [0.425, 6.24, 20.319], [10.133, 1.09, 19.531], [0.254, 3.52, 20.291], [5.48, 7.472, 19.579], [3.982, 8.719, 20.248], [3.511, 3.8, 15.104], [3.378, 2.044, 18.541], [9.134, 4.755, 18.709], [7.618, 3.441, 15.425], [1.837, 3.365, 18.174]]}, "structure_after_r2SCAN": {"cell_angstrom": [10.5, 10.5, 29.0], "elements": "O Si O O O O O O O O O O O Si Si Si O O Si Si O O O O Si Si O Si Si O Si O Si O O O O Si O Si Si O O O Si O O O O O Si O O O O O O O Si O Si O Si O O Si Si Si Si O O O Hf O O Hf Hf O O O O O O O O O O O O Hf O O O Hf O Hf O O O O O O Hf O Hf O O Hf Hf Hf O O Hf O O O Hf Hf O O O O Hf O Hf Hf O Hf O Hf O Hf O O Hf Hf O O O Hf O O O Hf Hg Hg O O Sn Sn Hg Hg O O O O O Sn O O Sn O O O", "tags": "01100111000100001100110111110001100100111000001010010110000111100011001111121122222111212221111211212221112211212222112211212122112221122211121211111111111111111111", "positions_angstrom": [[9.02, 7.674, 6.018], [8.197, 8.086, 12.241], [3.363, 7.522, 10.573], [6.569, 7.898, 8.628], [5.704, 0.952, 7.67], [0.654, 7.807, 16.085], [7.262, 7.067, 13.065], [2.612, 1.471, 9.993], [7.184, 9.766, 6.081], [5.627, 4.313, 5.452], [6.888, 3.154, 7.337], [9.767, 2.942, 12.235], [9.786, 10.264, 5.978], [10.114, 6.482, 6.357], [3.222, 9.884, 6.299], [6.782, 3.162, 5.709], [9.74, 7.928, 12.694], [1.777, 7.3, 13.075], [4.653, 4.762, 6.718], [9.652, 3.538, 5.993], [5.64, 6.31, 10.346], [0.776, 7.288, 10.58], [3.261, 10.345, 7.851], [5.646, 2.43, 9.675], [5.849, 6.862, 13.964], [2.041, 7.825, 9.728], [1.814, 9.458, 9.683], [0.513, 7.007, 12.18], [9.175, 4.836, 8.615], [6.327, 1.685, 5.218], [5.993, 0.391, 6.146], [7.151, 10.204, 9.958], [1.93, 7.135, 16.828], [0.166, 2.249, 5.852], [3.303, 5.57, 6.294], [0.073, 5.446, 12.27], [5.41, 5.811, 7.684], [2.508, 6.942, 6.711], [6.781, 3.661, 11.464], [5.651, 2.568, 11.246], [7.714, 8.822, 9.305], [2.224, 7.022, 8.303], [3.272, 8.268, 6.218], [9.987, 6.098, 7.949], [8.67, 9.215, 6.509], [1.891, 0.118, 5.677], [8.258, 7.947, 10.589], [4.352, 3.371, 7.555], [5.371, 8.913, 11.343], [10.084, 5.055, 5.546], [0.534, 0.724, 6.381], [9.856, 4.352, 9.992], [1.067, 7.062, 5.999], [2.488, 1.452, 12.724], [5.529, 8.136, 14.898], [8.748, 9.251, 8.131], [8.274, 3.358, 5.137], [9.363, 3.619, 7.576], [5.638, 2.512, 8.143], [4.149, 3.03, 11.622], [6.456, 10.111, 11.433], [5.883, 1.056, 11.865], [10.58, 4.078, 11.412], [4.597, 10.316, 5.578], [0.81, 0.624, 8.01], [6.348, 6.304, 8.884], [2.69, 2.363, 11.391], [4.794, 7.37, 11.255], [2.168, 0.381, 8.9], [7.698, 5.417, 8.879], [7.625, 9.618, 12.476], [1.601, 3.534, 11.202], [9.256, 6.218, 19.655], [9.129, 7.809, 18.401], [7.28, 8.831, 19.934], [2.258, 0.786, 23.121], [2.456, 9.601, 19.294], [0.213, 4.368, 15.503], [4.007, 7.185, 23.553], [4.007, 9.992, 23.494], [7.506, 9.994, 23.501], [7.509, 1.935, 23.552], [4.008, 4.742, 23.499], [5.31, 0.825, 17.554], [6.954, 4.346, 17.288], [4.522, 5.955, 18.942], [9.248, 4.789, 21.545], [5.473, 1.695, 14.97], [9.256, 7.51, 21.738], [9.257, 0.788, 23.124], [5.756, 10.037, 21.54], [4.719, 3.487, 17.438], [2.79, 6.319, 15.698], [5.945, 10.466, 19.337], [0.6, 9.006, 19.925], [2.258, 6.037, 23.126], [9.494, 2.516, 17.214], [1.786, 2.064, 15.526], [9.247, 10.038, 21.54], [7.796, 0.812, 19.222], [7.506, 4.744, 23.507], [5.757, 4.788, 21.544], [5.759, 0.787, 23.125], [3.93, 3.51, 19.843], [5.847, 4.406, 19.06], [8.629, 6.404, 15.989], [4.007, 1.933, 23.551], [0.508, 3.373, 22.026], [0.479, 1.144, 16.99], [1.962, 4.739, 19.433], [2.255, 4.784, 21.543], [3.789, 10.19, 14.964], [4.01, 8.622, 22.023], [2.258, 2.258, 21.734], [5.758, 7.51, 21.74], [2.255, 10.033, 21.538], [2.074, 4.346, 16.033], [9.201, 2.642, 19.208], [0.505, 9.992, 23.491], [0.508, 7.185, 23.551], [2.571, 8.242, 17.809], [7.412, 3.364, 19.935], [0.508, 8.622, 22.022], [1.602, 5.739, 17.671], [7.508, 3.378, 22.028], [9.295, 9.814, 19.298], [7.509, 7.186, 23.554], [4.008, 3.374, 22.025], [9.958, 9.945, 17.372], [5.768, 3.68, 15.704], [0.509, 1.933, 23.55], [9.256, 6.039, 23.129], [5.76, 2.26, 21.74], [7.125, 6.081, 19.506], [9.21, 8.231, 16.393], [5.759, 6.038, 23.129], [9.258, 2.262, 21.737], [0.506, 4.743, 23.497], [4.013, 0.676, 19.758], [5.801, 9.855, 15.983], [2.271, 0.539, 17.865], [2.258, 7.507, 21.736], [10.478, 0.313, 15.164], [7.507, 8.627, 22.026], [2.733, 8.705, 14.085], [7.587, 3.638, 13.245], [5.816, 8.912, 17.827], [7.701, 9.498, 15.812], [8.926, 4.494, 16.464], [3.49, 1.64, 14.494], [10.334, 1.661, 13.728], [10.286, 0.054, 11.292], [4.717, 6.819, 12.762], [5.884, 5.438, 14.708], [0.681, 6.18, 20.0], [10.416, 1.04, 19.164], [0.505, 3.457, 19.972], [5.727, 7.47, 19.24], [4.218, 8.669, 19.933], [3.695, 3.643, 14.907], [3.663, 2.016, 18.319], [9.371, 4.71, 18.439], [7.837, 3.348, 15.176], [2.069, 3.265, 17.824]]}, "run_times": ["melt and quench of 2 cells with the learned potential PET-MAD, 64 runs (164 atoms): 2,399 to 5,592 s each on 4 vCPUs (AMD EPYC, Intel Xeon).", "r²SCAN relaxation, 123 runs (164 atoms): 128 to 1,615 s each on 16 vCPUs (AMD EPYC, Intel Xeon).", "HSE06 single point, 4 runs (164 atoms): 412 to 1,012 s each on 16 vCPUs (AMD EPYC, Intel Xeon)."]}